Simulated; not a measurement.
{"formula": "SrCaSn", "space_group": "P2_1/m", "property": "elastic stiffness", "method": {"name": "r²SCAN, from the stresses under strains of about 1% with the atoms relaxed, at 0 K", "program": "dft", "known_error": "In our tests of r²SCAN on semiconductors and insulators without moments, the bulk modulus was typically 6% from the measured one (167 crystals), and the shear modulus 4%, mostly too high (57)."}, "notes": ["The constants are the independent ones, in Voigt's notation, with x along a and y in the plane of a and b.", "The first three moduli are a polycrystal's, as Hill's means of Reuss's and Voigt's bounds, and they give the sound speeds and the Debye temperature. The hydrostatic bulk modulus is a single crystal's, in the limit of zero pressure. The minimum conductivity is Cahill's estimate of what vibrations alone would carry in the same solid fully disordered, at high temperature, and isn't the crystal's.", "An elastically stable crystal can still have unstable vibrations.", "The values leave out spin–orbit coupling."], "values": {"bulk_modulus_GPa": 32.2, "shear_modulus_GPa": 22.5, "young_modulus_GPa": 54.7, "poisson_ratio": 0.22, "elastically_stable": true, "elastic_constants_GPa": {"C11": 57.9, "C12": 19.3, "C13": 18.4, "C22": 61.0, "C23": 19.2, "C33": 57.4, "C44": 24.4, "C55": 21.4, "C66": 28.2, "C15": 1.1, "C25": -1.4, "C35": -0.1, "C46": -2.2}, "density_g_per_cm3": 3.87, "hydrostatic_bulk_modulus_GPa": 32.2, "bulk_modulus_bounds_GPa": [32.2, 32.2], "shear_modulus_bounds_GPa": [22.2, 22.8], "universal_anisotropy_index": 0.12, "bulk_over_shear_modulus": 1.43, "young_moduli_along_x_y_z_GPa": [48.7, 51.1, 48.4], "linear_compressibilities_along_x_y_z_per_TPa": [10.6, 9.64, 10.8], "longitudinal_sound_speed_km_per_s": 4.01, "transverse_sound_speed_km_per_s": 2.41, "mean_sound_speed_km_per_s": 2.67, "debye_temperature_K": 242, "minimum_lattice_thermal_conductivity_W_per_m_K": 0.46}, "structure": {"cell": {"a": 8.469, "b": 5.111, "c": 14.645, "beta": 89.95}, "sites": [["Sr", "2e", 0.0098, 0.25, 0.2042], ["Sr", "2e", 0.524, 0.25, 0.1215], ["Sr", "2e", 0.6435, 0.25, 0.4134], ["Ca", "2e", 0.0161, 0.25, 0.5912], ["Ca", "2e", 0.1521, 0.25, 0.9567], ["Ca", "2e", 0.6451, 0.25, 0.7125], ["Sn", "2e", 0.2288, 0.25, 0.4079], ["Sn", "2e", 0.2747, 0.25, 0.7476], ["Sn", "2e", 0.7668, 0.25, 0.9236]], "relaxed_in": "r²SCAN", "starting_structure": "a calculated one from the Alexandria database"}, "ground_state": {"method": "r²SCAN", "program": "dft", "energy_above_hull_meV_per_atom": 19, "magnetic_order": "none"}, "notes_on_the_results": {"notes": ["The remaining notes are on the crystal's structure and ground state.", "The crystal lies 19 meV per atom above another structure of this formula, a measured one (COD 1528699) in space group Pnma.", "At its size, the gap in r²SCAN is typically 20 to 40% too narrow, by our tests, and can be under half the real one."]}, "run_times": {"this_property": ["r²SCAN relaxation in a fixed cell for the elastic constants, 9 runs (18 atoms, 100 k-points): from 20 s (3 steps) to 2.0 min (4 steps) on 16 vCPUs, summing to 12 min."]}}